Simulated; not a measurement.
{"formula": "Ba2NiWO6", "space_group": "Fm-3m", "property": "the elastic constants, and the bulk, shear and Young's moduli, in a hybrid", "method": {"name": "small strains in a hybrid, starting from the crystal as relaxed in HSEsol", "program": "dft", "run_in": "HSEsol", "as_run": ["The DFT code strained the relaxed crystal in HSEsol. Its stresses aren't corrected for its coarse k-mesh, since we make no such correction for a magnetic insulator."], "in_general": "The crystal is strained slightly along each independent direction, in the hybrid that relaxed it and its own magnetic order. Each cell's atoms are relaxed on a coarse k-mesh, and r²SCAN's change of stress on a fine one corrects for that, except in a magnetic or correlated insulator, or where a strain nearly closes r²SCAN's gap. The moduli are Hill's means at 0 K. The DFT code relaxes the crystal and each strained cell's atoms, and gives the stresses. Our own scripts combine them and fit the constants."}, "notes": ["The DFT code strained the relaxed crystal in HSEsol. Its stresses aren't corrected for its coarse k-mesh, since we make no such correction for a magnetic insulator."], "values": {"bulk_modulus_in_GPa": 157, "shear_modulus_in_GPa": 83, "Young's_modulus_in_GPa": 211}, "structure": {"cell": {"a": 7.984}, "sites": [["Ba", "8c", 0.25, 0.25, 0.25], ["Ni", "4a", 0, 0, 0], ["W", "4b", 0.5, 0.5, 0.5], ["O", "24e", 0.2609, 0, 0]], "relaxed_in": "HSEsol", "starting_structure": "a measured one from the Crystallography Open Database"}, "notes_on_the_results": {"notes": ["Elastic constants in GPa (atoms relaxed under strains of about 1%, averaged over magnetic domains): C₁₁ = 243, C₁₂ = 114, C₄₄ = 97.5.", "A polycrystal, by Hill's mean: bulk modulus 157 GPa, shear modulus 82.7 GPa, Young's modulus 211 GPa, Poisson's ratio 0.28."]}, "run_times": {"this_calculation": ["HSEsol relaxation in a fixed cell for the elastic constants, 5 runs (20 atoms, 16 k-points, spin-polarised): from 94 s (3 steps) to 5.7 min (7 steps) on 16 vCPUs (AMD EPYC), summing to 20 min."]}}